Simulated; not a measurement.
{"formula": "Mg4Te3S", "space_group": "Pmn2_1", "property": "dielectric response", "method": {"name": "r²SCAN perturbation theory for the field, and r²SCAN+rVV10 finite displacements for the vibrations, at 0 K", "program": "dft", "known_error": "In our tests against measurements, in r²SCAN, electronic permittivities of main-group and closed-shell compounds were typically 4% too high (65 crystals), and static ones under 20 were 4% off (85, mostly measured at room temperature)."}, "notes": ["The indices and the reflectance, at normal incidence, hold well below the gap and above the vibrations, and the polarisability is by Clausius and Mossotti's relation. A single permittivity is a mean over directions, and the single index and the reflectance follow from the mean electronic permittivity. The principal indices are listed lowest first, and the birefringence is their spread.", "Tensors have x along a and y in the plane of a and b, and a Born tensor is that of the atom at its site's listed position, with a row for each direction of the field. An element's sites are numbered in the structure's order.", "The listed frequencies are harmonic, at Γ and transverse, with each degenerate set given once. Stability away from Γ wasn't calculated.", "The static permittivity is for a cell that keeps its shape, so it leaves out any part from a piezoelectric strain.", "The values leave out spin–orbit coupling.", "The remaining notes are on the crystal's structure and ground state.", "The gap in r²SCAN+rVV10 is typically 20 to 30% too narrow, by our tests.", "With spin–orbit coupling a gap in r²SCAN+rVV10 is usually too narrow, so it needn't be nearer the real one than the gap without."], "caution": "The crystal's structure or ground state is in some doubt; see the notes after the results.", "values": {"static_permittivity": 7.25, "electronic_permittivity": 4.77, "ionic_permittivity": 2.48, "refractive_index": 2.18, "principal_refractive_indices": [2.171, 2.178, 2.203], "birefringence": 0.032, "reflectance_below_the_gap": 0.138, "electronic_polarisability_Å3_per_formula_unit": 32.2, "static_permittivity_tensor": [[7.05, 0, 0], [0, 7.08, 0], [0, 0, 7.62]], "electronic_permittivity_tensor": [[4.71, 0, 0], [0, 4.74, 0], [0, 0, 4.85]], "born_charges_e": [{"site": "Mg1", "mean": 1.95, "tensor": [[1.88, 0, 0], [0, 1.91, 0.03], [0, 0.02, 2.04]]}, {"site": "Mg2", "mean": 1.91, "tensor": [[1.91, 0, 0], [0, 1.93, 0.01], [0, 0.01, 1.88]]}, {"site": "Mg3", "mean": 1.96, "tensor": [[1.92, 0.03, 0.03], [0.01, 1.9, -0.01], [0.02, -0.01, 2.05]]}, {"site": "Te1", "mean": -1.84, "tensor": [[-1.86, 0, 0], [0, -1.76, -0.1], [0, 0, -1.89]]}, {"site": "Te2", "mean": -1.84, "tensor": [[-1.77, -0.09, 0.06], [0.01, -1.83, -0.05], [-0.02, -0.01, -1.92]]}, {"site": "S", "mean": -2.24, "tensor": [[-2.22, 0, 0], [0, -2.22, 0.01], [0, 0.02, -2.28]]}], "infrared_active_frequencies_cm-1": [45, 61, 64, 70, 71, 75, 86, 86, 88, 94, 107, 158, 160, 165, 169, 174, 224, 229, 232, 232, 239, 239, 242, 245, 257, 258, 258, 265, 300, 307, 315, 317, 321, 322, 326], "permittivity_that_each_adds": [0.0, 0.0, 0.0, 0.0, 0.0, 0.0, 0.0, 0.0, 0.0, 0.0, 0.0, 0.02, 0.03, 0.01, 0.02, 0.0, 0.05, 0.01, 0.1, 0.51, 0.01, 0.44, 0.22, 0.18, 0.0, 0.0, 0.02, 0.06, 0.01, 0.02, 0.28, 0.07, 0.18, 0.1, 0.12], "other_optical_frequencies_cm-1": [42, 49, 63, 82, 150, 227, 235, 244, 264, 326], "highest_polar_longitudinal_frequency_cm-1": 357}, "structure": {"cell": {"a": 8.837, "b": 7.648, "c": 7.172}, "sites": [["Mg", "2a", 0, 0.1335, 0], ["Mg", "2a", 0, 0.8259, 0.4546], ["Mg", "4b", 0.2308, 0.6783, 0.0009], ["Te", "2a", 0, 0.1581, 0.6114], ["Te", "4b", 0.2481, 0.3301, 0.1127], ["S", "2a", 0, 0.8285, 0.1112]], "relaxed_in": "r²SCAN+rVV10", "starting_structure": "a calculated one from the Alexandria database"}, "ground_state": {"method": "r²SCAN+rVV10", "program": "dft", "energy_above_hull_meV_per_atom": 28, "magnetic_order": "none"}, "notes_on_the_results": {"notes": ["Of the 2.48 that the ions add to the mean permittivity, 0.51 comes from the vibration at 232 cm⁻¹ (kinetic energy 85% Mg and 15% Te), 0.44 from that at 239 cm⁻¹ (85% Mg and 15% Te) and 0.28 from that at 315 cm⁻¹ (50% Mg and 49% S). The polar vibrations' mean frequency, weighted by what each adds and taken over inverse squares, is 258 cm⁻¹. That leaves out those under 224 cm⁻¹, which together add only 0.08.", "The lowest optical vibration's kinetic energy is 85% Te and 15% Mg, and the highest one's 53% Mg and 47% S.", "The remaining notes are on the crystal's structure and ground state.", "Learned potentials relaxed some other structures of this formula and put them higher, and DFT didn't calculate them, so one may still be lower."]}, "run_times": {"this_property": ["r²SCAN+rVV10 finite-difference Γ-point phonons with their ground state (16 atoms, 24 k-points): 2.3 min on 16 vCPUs (AMD EPYC).", "r²SCAN DFPT permittivity and Born charges with their ground state (16 atoms, 24 k-points, further k-points of its own for the field's response): 40 s on 16 vCPUs (AMD EPYC).", "Together these used 48 vCPU-minutes."]}}